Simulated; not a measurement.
{"formula": "SnVF4", "space_group": "C2/c", "property": "phonon spectrum", "method": {"name": "harmonic phonons by finite displacements in r²SCAN+U", "program": "Our DFT code for the forces and phonopy 4.13 for the interpolation, with our own scripts for the force constants and sums", "known_error": "In our tests of r²SCAN, 11 of 136 crystals with a measured structure had an imaginary mode, and in 7 crystals whose lowest mode was at 20i to 73i cm⁻¹, VASP's lay within 9 cm⁻¹ of it."}, "notes": ["The force constants are from frozen waves at 6 distinct wavevectors, on a superlattice that is at least 10 Å across.", "The LO–TO splitting is from Born charges and ε∞ found by perturbation theory in our DFT code with PBEsol+U, on the crystal as relaxed in PBEsol+U, with a U of 2.4 eV on V, so the longitudinal modes and the highest frequency are less sure than the rest.", "The optical frequencies at Γ are without the shift of the longitudinal modes.", "The zone's boundary is listed only where a wave doubles the cell.", "The dispersion's lines are in the reciprocal axes of the conventional cell, and run from Γ up to the wave that doubles the primitive cell. A point with * is interpolated, which is least sure for the lowest branches, and can make a real mode imaginary. At ζ = 0 the longitudinal modes have their shift for that direction.", "A negative frequency is an imaginary one.", "Wavevectors q are in the reciprocal axes of the conventional cell. After ≡ comes the shortest equivalent one.", "The values leave out spin–orbit coupling.", "The remaining notes are on the crystal's structure and ground state.", "In our tests on five chlorides and bromides, the gap in r²SCAN with a U was up to 1.5 eV too narrow. We have tested no fluoride, whose gap may be several eV too narrow.", "r²SCAN+U can choose the wrong magnetic order, or give one to a crystal that really has none."], "caution": "Some of these results are doubtful; see the notes after them.", "values": {"has_imaginary_modes": true, "most_imaginary_frequency_cm-1": -68, "most_imaginary_at": "q = (1, 0, 0) ≡ (0, 1, 0)", "highest_frequency_cm-1": 487, "optical_frequencies_at_gamma_cm-1": [-64, 63, 79, 88, 103, 108, 114, 130, 139, 165, 168, 169, 172, 181, 188, 195, 199, 210, 235, 253, 257, 306, 329, 332, 343, 355, 357, 363, 370, 399, 404, 415, 426], "highest_longitudinal_frequency_at_gamma_cm-1": 487, "frequencies_at_zone_boundary_cm-1": {"q = (1, 0, 0) ≡ (0, 1, 0)": [-68, 55, 58, 62, 81, 82, 88, 93, 98, 107, 117, 137, 148, 162, 177, 180, 181, 196, 207, 210, 214, 237, 238, 283, 308, 321, 325, 340, 360, 373, 394, 395, 404, 409, 434, 443], "q = (1/2, 1/2, 1/2)": [-57, 57, 62, 65, 84, 88, 89, 107, 122, 122, 123, 141, 144, 159, 161, 165, 174, 180, 191, 218, 222, 247, 248, 278, 317, 319, 323, 339, 354, 356, 363, 372, 410, 412, 441, 461], "q = (1, 0, 1/2)": [-39, -39, 47, 47, 69, 69, 118, 118, 129, 129, 146, 146, 157, 157, 168, 168, 175, 175, 194, 194, 238, 238, 253, 253, 300, 300, 340, 340, 364, 364, 387, 387, 411, 411, 431, 431], "q = (1/2, 1/2, 0)": [24, 49, 50, 63, 65, 83, 103, 106, 122, 127, 134, 147, 158, 168, 169, 174, 175, 202, 205, 218, 219, 238, 241, 263, 310, 317, 330, 342, 346, 361, 373, 390, 401, 419, 429, 461], "q = (0, 0, 1/2)": [48, 48, 57, 57, 90, 90, 104, 104, 117, 117, 140, 140, 149, 149, 162, 162, 184, 184, 211, 211, 236, 236, 239, 239, 323, 323, 351, 351, 358, 358, 374, 374, 391, 391, 443, 443]}, "dispersion_cm-1": {"(ζ, 0, 0)": {"ζ = 0": [0, 0, 0, 63, 79, 89, 103, 108, 108, 130, 139, 149, 168, 169, 170, 181, 188, 195, 199, 210, 235, 243, 253, 257, 306, 329, 332, 343, 355, 357, 370, 384, 404, 415, 426, 455], "ζ = 1/2*": [-7, 54, 57, 67, 72, 81, 94, 100, 111, 125, 139, 150, 160, 162, 174, 177, 185, 201, 201, 217, 228, 230, 243, 257, 310, 312, 330, 336, 361, 361, 373, 389, 401, 418, 434, 455], "ζ = 1": [-68, 55, 58, 62, 81, 82, 88, 93, 98, 107, 117, 137, 148, 162, 177, 180, 181, 196, 207, 210, 214, 237, 238, 283, 308, 321, 325, 340, 360, 373, 394, 395, 404, 409, 434, 443]}, "(0, ζ, 0)": {"ζ = 0": [-64, 0, 0, 0, 63, 79, 103, 108, 114, 122, 130, 139, 165, 168, 172, 176, 181, 188, 195, 199, 214, 235, 257, 272, 306, 329, 332, 355, 357, 363, 368, 399, 404, 412, 415, 454], "ζ = 1/2*": [-65, 14, 35, 57, 61, 75, 97, 103, 113, 116, 127, 135, 153, 166, 173, 178, 184, 189, 201, 203, 215, 237, 251, 278, 307, 326, 327, 341, 358, 369, 388, 397, 404, 409, 421, 451], "ζ = 1": [-68, 55, 58, 62, 81, 82, 88, 93, 98, 107, 117, 137, 148, 162, 177, 180, 181, 196, 207, 210, 214, 237, 238, 283, 308, 321, 325, 340, 360, 373, 394, 395, 404, 409, 434, 443]}, "(0, 0, ζ)": {"ζ = 0": [0, 0, 0, 63, 79, 89, 103, 108, 113, 129, 130, 139, 168, 169, 169, 181, 188, 195, 199, 204, 210, 235, 253, 257, 318, 329, 332, 343, 355, 357, 363, 370, 404, 415, 426, 487], "ζ = 5/24*": [-8, 34, 62, 64, 79, 86, 97, 112, 116, 118, 139, 144, 154, 156, 172, 179, 181, 189, 202, 204, 210, 237, 253, 268, 308, 318, 341, 348, 353, 358, 363, 365, 404, 414, 429, 478], "ζ = 1/4*": [-5, 39, 62, 69, 80, 89, 95, 113, 114, 119, 140, 145, 152, 154, 167, 179, 180, 185, 206, 207, 211, 239, 251, 261, 311, 319, 343, 349, 353, 357, 363, 366, 401, 414, 430, 474], "ζ = 1/2": [48, 48, 57, 57, 90, 90, 104, 104, 117, 117, 140, 140, 149, 149, 162, 162, 184, 184, 211, 211, 236, 236, 239, 239, 323, 323, 351, 351, 358, 358, 374, 374, 391, 391, 443, 443]}}, "density_of_states": {"bin_width_cm-1": 25, "percent_of_modes": [1, 3, 7, 6, 8, 8, 9, 8, 5, 7, 3, 1, 5, 6, 8, 4, 5, 4, 1, 0], "percent_imaginary": 2.3}, "mean_frequency_cm-1": null, "zero_point_energy_meV_per_atom": null, "vibrational_entropy_J_per_K_mol_atoms": null, "isochoric_heat_capacity_J_per_K_mol_atoms": null}, "structure": {"cell": {"a": 7.306, "b": 11.229, "c": 5.229, "beta": 125.08}, "sites": [["Sn", "4e", 0, 0.1496, 0.25], ["V", "4e", 0, 0.5784, 0.25], ["F", "8f", 0.1511, 0.2871, 0.6437], ["F", "8f", 0.1977, 0.451, 0.2267]], "relaxed_in": "r²SCAN+U (U = 1 eV on V)", "starting_structure": "a calculated one from the Alexandria database"}, "ground_state": {"method": "r²SCAN+U", "program": "our DFT code", "energy_above_hull_meV_per_atom": 108, "magnetic_order": "antiferromagnetic"}, "notes_on_the_results": {"notes": ["There are imaginary modes at 4 of the 6 wavevectors that were calculated. The lowest calculated mode is 68i cm⁻¹ at the zone-boundary point q = (1, 0, 0) ≡ (0, 1, 0). It has 85% of its kinetic energy on Sn and 15% on F. Sn moves furthest. So the crystal would distort at 0 K, unless zero-point motion prevents it. Heat can make such a structure stable, which harmonic phonons can't show.", "The sums over the modes don't count as values, since they need every mode to be real. With every imaginary mode, which is 2.3% of all, taken as a real one of the same size, the sums over the zone give a mean frequency of 221 cm⁻¹, a zero-point energy of 41.1 meV per atom, and at 298 K an entropy of 30.0 and a heat capacity of 22.2 J/(K·mol of atoms). The lowest gap in the spectrum runs from 288 to 299 cm⁻¹.", "The forces are those of its calculated antiferromagnetic order at 0 K."]}, "run_times": {"this_property": ["Our DFT code, r²SCAN+U single point, 85 runs (spin-polarised): from 23 s (12 atoms, 192 k-points) to 2.2 min (24 atoms, 96 k-points) on 16 vCPUs (Intel Xeon), summing to 1.7 h.", "Our DFT code, PBEsol+U single point, 2 runs (12 atoms, spin-polarised): 15 s (60 k-points) and 59 s (224 k-points) on 4 vCPUs (Intel Xeon).", "Our DFT code, PBEsol+U relaxation (12 atoms, 60 k-points, spin-polarised, 7 steps): 13 s on 16 vCPUs (AMD EPYC).", "Our DFT code, PBEsol+U single point with band energies, 3 runs (12 atoms, 224 k-points, spin-polarised): from 15 s (bands at 44 k-points) to 19 s (bands at 120 k-points) on 16 vCPUs (AMD EPYC), summing to 50 s.", "Our DFT code, PBEsol+U DFPT permittivity and Born charges with their ground state (12 atoms, 150 k-points, further k-points of its own for the field's response, spin-polarised): 70 s on 16 vCPUs (Intel Xeon).", "phonopy, phonon spectrum and thermal properties from given force constants (12 atoms): 6 s on 4 vCPUs (AMD EPYC).", "phonopy, phonon density of states from given force constants (12 atoms): 4 s on 4 vCPUs (AMD EPYC).", "phonopy, phonon dispersion from given force constants (12 atoms): 2 s on 4 vCPUs (AMD EPYC).", "Together these used 28 vCPU-hours."]}}